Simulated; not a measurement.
{"formula": "Pd3CrS4", "space_group": "P-43m", "property": "Bader charges", "method": {"name": "r²SCAN, with Bader's analysis of the density", "program": "our DFT code", "known_error": "In our tests on over 100 crystals, our DFT code's and VASP's mean charges of an element differed by 0.01 e in the median, and by about 0.3 e at most, in perchlorates, where our DFT code's match a calculation with all the electrons."}, "notes": ["A Bader charge is not an oxidation state: in a salt it's usually smaller, and in an alloy it also counts how the atoms share the space.", "Our own script averages the atoms' charges, and gives any maximum of the density on a bond between two like atoms of a non-metal or metalloid to those atoms.", "Electrons between the atoms, as in an electride, count as an atom's unless the density has a maximum there."], "structure": {"cell": {"a": 5.598}, "sites": [["Pd", "3c", 0, 0.5, 0.5], ["Cr", "1b", 0.5, 0.5, 0.5], ["S", "4e", 0.2751, 0.2751, 0.2751]], "relaxed_in": "r²SCAN", "starting_structure": "a calculated one from the Alexandria database"}, "values": {"mean_charges_e": {"Pd": 0.27, "Cr": 1.2, "S": -0.51}, "mean_basin_volumes_Å3": {"Pd": 20.6, "Cr": 9.4, "S": 25.7}}, "ground_state": {"method": "r²SCAN", "program": "our DFT code", "energy_above_hull_meV_per_atom": 226, "magnetic_order": "none"}, "run_times": {"this_property": ["Our DFT code, r²SCAN single point with Bader charges (8 atoms, 500 k-points): 17 s on 4 vCPUs (AMD EPYC)."]}}